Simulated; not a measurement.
{"material": "amorphous SiO₂/largely crystalline HfO₂ with an oxide layer of Te", "family": "dipole layers between amorphous silica and largely crystalline hafnia", "design": {"dopant": "Te", "codopant": null, "share": 50}, "added_cations_1e14_per_cm2": {"Te": 7.26}, "method": "Learned potentials made this structure. NEP89 quenched the two films, and PET-MAD relaxed them, and then, with every mass set to 25 u, melted the middle of the stack at 5000 K, held it at 3200 K for 4.5 ps, cooled it to 1400 K in 9 ps and then to 100 K, and relaxed it. r²SCAN at 500 eV (PAW, Γ point, dipole correction) then relaxed it for up to 12 steps, towards 0.12 eV/Å. Atoms tagged 0 stayed where the potentials put them, and those tagged 2 moved as one body. The undoped stacks' and crystalline oxides' values were calculated beforehand in the DFT code, with the same PAW files. A threshold shift is the vacuum step of a blank, which is the same stack with a layer of HfO₂, less this stack's.", "check_against_measurements": "This method missed its check: for six elements, differences between mean shifts were 0.32 V off, where 0.25 was allowed and predicting no change gives 0.44. That supports a large change's direction, and not its size. The other quantities are unchecked. No measured shift was compared for Te.", "limits": "There is no silicon channel, gate metal or fixed charge, and the layer was put at the interface by hand. The potentials have no explicit long-range electrostatics. PET-MAD's energies favour large dipoles more than r²SCAN's do, so it probably exaggerates differences between layers. The slab's free faces can set its gap. The melt's height is fixed by an assumed volume for each oxide, which the added thickness mostly repeats.", "note": "This is one small glass. Its step scatters from glass to glass by 0.6 to 1.2 V, depending on the layer, so only the mean of many is a prediction. A state's shares are as the DFT code divides it among the atoms, and another division would give other shares.", "zero_of_the_shifts": "The blank only adds HfO₂ to HfO₂, which should shift nothing, yet its vacuum step lies 0.26 ± 0.05 V from that of the stack with no layer, for an unknown cause. So the zero of these shifts is unsure by about that much, and those from the blank were mostly more negative than the measured ones.", "threshold_shift_of_all_cells_V": {"mean": -0.907, "standard_error": 0.072, "cells": 128, "mean_from_the_stack_with_no_layer": -0.642}, "r2SCAN": {"vacuum_step_hafnia_less_silica_eV": -1.815, "slab_gap_eV": 3.938, "highest_filled_state_shares": {"Si": 0.0, "O": 0.75, "Hf": 0.02, "Te": 0.23}, "lowest_empty_state_shares": {"Si": 0.01, "O": 0.41, "Hf": 0.41, "Te": 0.17}, "threshold_shift_V": 0.199, "largest_force_left_eV_per_angstrom": 0.067, "dopants": {"Te": {"effective_coordination_number": 3.24, "oxygen_bond_angstrom": 1.921, "share_of_its_oxygens_on_Si": 0.22, "share_of_its_oxygens_on_Hf": 0.48}}, "Si_O_Si_bridges": 46, "oxygens_on_one_Si": 5, "O_O_bonds": 0}, "structure_from_the_learned_potentials": {"cell_angstrom": [10.5, 10.5, 30.0], "elements": "Si O Si O O O O O O Si O O O O Si Si O Si O Si O O O O Si O Si Si O O Si O O Si Si Si O O O Si O Si O O O Si Si Si Si O O O O O O O O O O O Si Si O O Si O O Si O O O O Hf O O O O O O O O O O O Hf Hf Hf O Hf O O O O O Hf Hf O O Hf O Hf O O O Hf O O O O Hf Hf O O Hf O O O O Hf Hf O O Hf Hf O O Hf O O Hf O O O Hf Hf O O O Hf O Hf O Hf O Te Te O O Te O O O O O Te O O O Te Te O O O O Te O Te O", "tags": "111010101100101011100001100001100000100110101101111001101110001000011100111121222112111212221112212122221211222122212111211211122111122112212222111111111111111111111111", "positions_angstrom": [[7.156, 0.199, 11.613], [10.499, 0.671, 10.278], [4.289, 9.349, 11.827], [9.895, 1.526, 6.212], [8.011, 4.071, 12.556], [2.95, 8.216, 5.49], [2.245, 4.693, 11.598], [3.954, 6.67, 8.915], [9.458, 2.124, 11.948], [10.145, 0.445, 11.908], [7.539, 0.433, 5.444], [5.524, 9.154, 5.415], [0.096, 9.286, 11.999], [8.316, 4.594, 7.856], [10.09, 7.989, 11.232], [4.426, 3.384, 8.738], [3.071, 2.524, 12.734], [7.274, 4.406, 9.052], [1.848, 2.399, 10.444], [0.412, 2.685, 6.755], [1.203, 8.597, 7.402], [1.874, 0.763, 8.38], [1.94, 2.366, 6.339], [7.309, 5.699, 10.0], [7.042, 7.085, 10.746], [10.326, 4.081, 6.19], [7.068, 9.426, 5.886], [8.041, 10.284, 8.485], [0.317, 2.795, 8.384], [3.904, 8.012, 12.699], [2.464, 1.079, 13.218], [9.375, 7.399, 7.436], [2.1, 6.208, 6.985], [9.219, 7.242, 5.818], [4.06, 9.236, 6.145], [2.875, 1.327, 7.19], [0.883, 0.925, 12.941], [3.12, 4.274, 8.41], [8.546, 5.795, 5.493], [8.896, 3.484, 11.283], [5.875, 9.742, 11.962], [1.636, 7.568, 6.212], [8.458, 7.768, 11.151], [5.764, 4.244, 8.385], [7.872, 3.247, 10.03], [2.92, 3.224, 11.284], [8.265, 1.59, 6.321], [4.598, 8.153, 9.109], [0.916, 5.401, 10.937], [4.302, 3.207, 10.388], [6.115, 7.919, 9.682], [0.289, 7.352, 5.285], [3.415, 0.221, 6.146], [0.395, 6.675, 11.806], [3.909, 9.054, 10.275], [9.588, 9.929, 8.149], [6.295, 6.829, 12.169], [7.487, 10.449, 10.016], [8.555, 10.435, 12.375], [7.849, 1.303, 7.9], [10.303, 8.498, 8.199], [2.657, 5.803, 8.459], [1.411, 5.874, 9.476], [7.112, 9.356, 7.517], [8.732, 4.411, 6.312], [4.313, 8.902, 7.696], [8.168, 8.371, 5.284], [0.931, 1.63, 9.382], [3.328, 10.487, 12.396], [0.054, 8.092, 9.699], [4.19, 2.051, 7.836], [7.878, 3.098, 5.819], [4.164, 10.013, 19.219], [7.778, 3.156, 20.742], [9.889, 8.988, 19.955], [7.561, 4.227, 17.138], [0.792, 4.217, 24.715], [4.355, 3.152, 20.773], [4.293, 4.217, 24.715], [0.792, 9.466, 24.716], [9.544, 1.808, 22.706], [6.052, 3.161, 18.952], [0.738, 3.346, 20.872], [7.793, 9.465, 24.715], [8.005, 9.997, 19.279], [4.381, 4.497, 19.22], [5.98, 7.111, 20.578], [4.294, 9.466, 24.715], [2.764, 7.279, 20.554], [6.044, 9.783, 22.896], [6.041, 1.81, 22.706], [9.544, 9.783, 22.895], [7.76, 5.88, 21.079], [4.226, 0.657, 21.016], [0.638, 4.696, 19.185], [2.542, 8.315, 24.286], [4.29, 7.026, 24.653], [5.454, 7.274, 14.911], [9.544, 3.066, 24.288], [6.07, 5.772, 19.09], [4.294, 5.651, 23.185], [7.795, 4.216, 24.716], [7.796, 7.024, 24.656], [4.294, 1.776, 24.662], [9.368, 7.203, 20.575], [2.543, 4.535, 22.897], [2.717, 8.349, 16.729], [5.008, 8.371, 18.215], [9.544, 4.53, 22.893], [6.044, 3.066, 24.289], [9.544, 8.315, 24.287], [7.874, 0.644, 21.062], [0.793, 7.024, 24.66], [4.295, 0.404, 23.19], [2.537, 7.061, 22.702], [3.183, 6.315, 18.766], [0.794, 1.775, 24.661], [6.093, 0.338, 19.258], [7.801, 4.532, 19.208], [0.761, 10.173, 18.952], [2.545, 1.813, 22.707], [4.47, 8.437, 20.727], [9.584, 2.099, 20.594], [2.543, 3.068, 24.29], [0.803, 0.742, 20.978], [0.168, 8.731, 17.552], [2.483, 2.216, 20.639], [6.044, 4.533, 22.897], [6.044, 7.059, 22.704], [6.054, 1.898, 20.6], [9.52, 0.839, 18.967], [9.598, 3.46, 18.985], [4.253, 5.833, 21.037], [7.794, 0.401, 23.188], [0.793, 5.653, 23.186], [2.764, 5.947, 15.2], [2.521, 0.997, 19.008], [7.793, 1.774, 24.658], [0.795, 0.403, 23.189], [0.863, 6.248, 20.755], [7.796, 5.65, 23.186], [9.546, 7.058, 22.704], [6.043, 8.316, 24.285], [2.544, 9.787, 22.898], [6.133, 3.084, 16.697], [0.789, 8.894, 15.8], [4.626, 4.191, 17.086], [2.289, 8.962, 19.601], [4.836, 6.488, 13.386], [9.55, 9.681, 15.164], [2.485, 3.738, 19.147], [9.372, 5.963, 19.039], [7.136, 0.744, 15.128], [2.79, 0.933, 14.806], [2.758, 1.45, 16.693], [6.312, 3.438, 14.67], [0.094, 7.038, 15.4], [4.158, 0.33, 17.196], [4.081, 7.146, 17.057], [7.724, 2.482, 13.712], [1.202, 0.379, 16.936], [6.668, 1.663, 12.288], [7.762, 9.572, 17.352], [0.969, 4.984, 17.209], [7.677, 9.501, 15.475], [10.133, 4.422, 10.833], [1.024, 5.369, 15.371], [7.538, 8.295, 20.254]]}, "structure_after_r2SCAN": {"cell_angstrom": [10.5, 10.5, 30.0], "elements": "Si O Si O O O O O O Si O O O O Si Si O Si O Si O O O O Si O Si Si O O Si O O Si Si Si O O O Si O Si O O O Si Si Si Si O O O O O O O O O O O Si Si O O Si O O Si O O O O Hf O O O O O O O O O O O Hf Hf Hf O Hf O O O O O Hf Hf O O Hf O Hf O O O Hf O O O O Hf Hf O O Hf O O O O Hf Hf O O Hf Hf O O Hf O O Hf O O O Hf Hf O O O Hf O Hf O Hf O Te Te O O Te O O O O O Te O O O Te Te O O O O Te O Te O", "tags": "111010101100101011100001100001100000100110101101111001101110001000011100111121222112111212221112212122221211222122212111211211122111122112212222111111111111111111111111", "positions_angstrom": [[7.132, 0.178, 11.568], [10.5, 0.655, 10.255], [4.272, 9.371, 11.762], [9.895, 1.526, 6.212], [8.012, 4.052, 12.504], [2.95, 8.216, 5.49], [2.24, 4.716, 11.569], [3.954, 6.67, 8.915], [9.454, 2.111, 11.902], [10.131, 0.441, 11.877], [7.539, 0.433, 5.444], [5.524, 9.154, 5.415], [0.067, 9.28, 11.998], [8.316, 4.594, 7.856], [10.067, 7.98, 11.23], [4.426, 3.384, 8.738], [3.036, 2.558, 12.725], [7.273, 4.396, 9.045], [1.838, 2.41, 10.438], [0.412, 2.685, 6.755], [1.203, 8.597, 7.402], [1.874, 0.763, 8.38], [1.94, 2.366, 6.339], [7.317, 5.671, 10.017], [7.03, 7.068, 10.73], [10.326, 4.081, 6.19], [7.068, 9.426, 5.886], [8.041, 10.284, 8.485], [0.317, 2.795, 8.384], [3.827, 8.074, 12.666], [2.463, 1.071, 13.1], [9.375, 7.399, 7.436], [2.1, 6.208, 6.985], [9.219, 7.242, 5.818], [4.06, 9.236, 6.145], [2.875, 1.327, 7.19], [0.873, 0.926, 12.901], [3.12, 4.274, 8.41], [8.546, 5.795, 5.493], [8.902, 3.474, 11.236], [5.86, 9.722, 11.947], [1.636, 7.568, 6.212], [8.437, 7.75, 11.17], [5.764, 4.244, 8.385], [7.881, 3.222, 9.991], [2.909, 3.244, 11.266], [8.265, 1.59, 6.321], [4.623, 8.134, 9.08], [0.905, 5.411, 10.909], [4.298, 3.219, 10.387], [6.141, 7.893, 9.634], [0.289, 7.352, 5.285], [3.415, 0.221, 6.146], [0.381, 6.668, 11.8], [3.928, 9.032, 10.225], [9.588, 9.929, 8.149], [6.223, 6.851, 12.127], [7.467, 10.411, 9.993], [8.532, 10.44, 12.342], [7.849, 1.303, 7.9], [10.303, 8.498, 8.199], [2.657, 5.803, 8.459], [1.402, 5.894, 9.458], [7.112, 9.356, 7.517], [8.732, 4.411, 6.312], [4.313, 8.902, 7.696], [8.168, 8.371, 5.284], [0.931, 1.63, 9.375], [3.303, 10.564, 12.168], [0.026, 8.083, 9.7], [4.19, 2.051, 7.836], [7.878, 3.098, 5.819], [4.161, 9.826, 18.873], [7.777, 2.984, 20.362], [9.873, 8.813, 19.618], [7.521, 3.991, 16.792], [0.784, 4.04, 24.346], [4.326, 2.976, 20.417], [4.285, 4.04, 24.346], [0.785, 9.289, 24.347], [9.537, 1.631, 22.337], [6.026, 2.982, 18.615], [0.725, 3.187, 20.507], [7.785, 9.288, 24.346], [7.994, 9.812, 18.914], [4.34, 4.323, 18.873], [5.974, 6.918, 20.209], [4.286, 9.289, 24.346], [2.749, 7.11, 20.201], [6.036, 9.606, 22.527], [6.034, 1.633, 22.337], [9.536, 9.606, 22.526], [7.753, 5.698, 20.708], [4.222, 0.477, 20.657], [0.647, 4.55, 18.8], [2.535, 8.138, 23.917], [4.282, 6.848, 24.284], [5.335, 7.256, 14.784], [9.536, 2.889, 23.919], [6.046, 5.582, 18.726], [4.286, 5.474, 22.816], [7.788, 4.039, 24.347], [7.788, 6.847, 24.287], [4.287, 1.599, 24.293], [9.355, 7.019, 20.203], [2.535, 4.358, 22.528], [2.713, 8.21, 16.38], [4.981, 8.173, 17.846], [9.536, 4.353, 22.524], [6.036, 2.888, 23.92], [9.536, 8.138, 23.918], [7.866, 0.47, 20.698], [0.786, 6.847, 24.291], [4.287, 0.227, 22.821], [2.53, 6.884, 22.333], [3.082, 6.11, 18.475], [0.786, 1.598, 24.292], [6.092, 0.156, 18.91], [7.803, 4.357, 18.824], [0.745, 9.985, 18.614], [2.537, 1.636, 22.338], [4.472, 8.249, 20.356], [9.575, 1.934, 20.218], [2.536, 2.89, 23.921], [0.789, 0.571, 20.623], [0.175, 8.569, 17.209], [2.458, 2.051, 20.285], [6.037, 4.356, 22.528], [6.036, 6.882, 22.335], [6.044, 1.714, 20.238], [9.503, 0.662, 18.604], [9.614, 3.298, 18.605], [4.254, 5.655, 20.685], [7.787, 0.224, 22.819], [0.785, 5.476, 22.817], [2.686, 5.888, 14.75], [2.5, 0.81, 18.677], [7.786, 1.597, 24.289], [0.787, 0.226, 22.82], [0.839, 6.062, 20.404], [7.788, 5.473, 22.817], [9.539, 6.881, 22.335], [6.036, 8.139, 23.916], [2.537, 9.61, 22.529], [6.068, 2.857, 16.413], [0.777, 8.808, 15.461], [4.573, 3.963, 16.767], [2.283, 8.792, 19.255], [4.702, 6.488, 13.24], [9.564, 9.687, 14.948], [2.456, 3.523, 18.754], [9.36, 5.797, 18.659], [7.087, 0.584, 14.892], [2.883, 0.766, 14.631], [2.744, 1.323, 16.474], [6.176, 3.307, 14.439], [0.044, 6.969, 15.056], [4.16, 0.206, 16.923], [4.036, 6.982, 16.704], [7.681, 2.443, 13.588], [1.194, 0.239, 16.63], [6.657, 1.664, 12.145], [7.721, 9.336, 17.006], [0.966, 4.889, 16.805], [7.703, 9.362, 15.134], [10.138, 4.418, 10.808], [0.955, 5.307, 14.98], [7.528, 8.096, 19.854]]}, "run_times": ["melt and quench of 2 cells with the learned potential PET-MAD, 64 runs (168 atoms): 2,813 to 6,024 s each on 4 vCPUs (AMD EPYC, Intel Xeon).", "r²SCAN relaxation, 128 runs (168 atoms): 122 to 810 s each on 16 vCPUs (AMD EPYC, Intel Xeon).", "HSE06 single point, 4 runs (168 atoms): 427 to 714 s each on 16 vCPUs (AMD EPYC, Intel Xeon)."]}